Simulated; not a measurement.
{"formula": "BaBe2SnCl8", "space_group": "R-3", "property": "band gap", "method": {"name": "HSE06, without phonons or spin–orbit coupling, but for the values that name the coupling", "program": "dft"}, "notes": ["HSE06's band edges were sought on its k-mesh, at points where the ground state's bands lie at or near their edges, and where its own levels pointed to a narrower gap. So a place that symmetry doesn't fix is usually taken from those bands, and is only rough.", "The change that spin–orbit coupling makes to the gap is from HSE06 made self-consistent with it.", "Coordinates of k are in the reciprocal axes of the conventional cell."], "structure": {"cell": {"a": 6.132, "c": 26.258}, "sites": [["Ba", "3a", 0, 0, 0], ["Be", "6c", 0, 0, 0.2555], ["Sn", "3b", 0, 0, 0.5], ["Cl", "6c", 0, 0, 0.3317], ["Cl", "18f", 0.0031, 0.3762, 0.4359]], "relaxed_in": "r²SCAN+rVV10", "starting_structure": "a calculated one from the Alexandria database"}, "values": {"band_gap_eV": 4.79, "gap_type": "indirect", "valence_top_at": "near k = (0.15, 0.1, 0.2)", "conduction_bottom_at": "zone-boundary point k = (0.5, 0, 0.5)", "least_direct_gap_eV": 4.85, "least_direct_gap_at": "zone-boundary point k = (0, 0, 1.5)", "band_gap_with_spin_orbit_eV": 4.54, "least_direct_gap_with_spin_orbit_eV": 4.6}, "ground_state": {"method": "r²SCAN+rVV10", "program": "dft", "energy_above_hull_meV_per_atom": 22, "band_gap_eV": 4.15, "band_gap_with_spin_orbit_eV": 3.9, "magnetic_order": "none"}, "notes_on_the_results": {"on_the_method": {"known_error": "In our tests on ten ionic halides to which it gave 4 to 6 eV, HSE06 was 1.1 to 2.6 eV narrower than the measured band gap."}}, "run_times": {"this_property": ["HSE06 single point with band energies, 2 runs (12 atoms): 12 s (16 k-points, bands at 3 k-points) and 18 s (25 k-points, bands at 4 k-points) on 16 vCPUs (Intel Xeon).", "HSE06+SOC single point with band energies (12 atoms, 16 k-points, bands at 3 k-points): 1.8 min on 16 vCPUs (Intel Xeon).", "Together these used 37 vCPU-minutes."]}}